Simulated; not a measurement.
{"formula": "La2AgSn2", "space_group": "C2/m", "property": "electric field gradients and quadrupole couplings", "method": {"name": "r²SCAN", "program": "dft", "known_error": "In our tests on 74 crystals, none a known magnet or with a U, 83 quadrupole couplings lay typically 10% from the measured ones, but small ones can be far off, and in four salts with nearly degenerate d orbitals Fe's Mössbauer splittings were mostly 1.6 to 3 times too large."}, "notes": ["The gradients are for atoms at rest. Vzz is the tensor's principal value of largest size. A coupling is the size of eQVzz/h, for the isotope's tabulated quadrupole moment Q (Stone, IAEA, INDC(NDS)-0833, 2021). A site's number counts its element's sites in the structure's order.", "Spin–orbit coupling is left out, which can move the gradients at and beside Sn. In our tests it moved some heavy elements' by next to nothing, and Bi's in Bi₂Se₃ by over half.", "The gradients are those of the magnetic state, whose order, uneven filling of the orbitals or slight distortion can give a site a gradient or an asymmetry that the structure's symmetry forbids. Where it makes a site's atoms differ, the largest is given. An NQR line leaves out the hyperfine field of that order, which would split it.", "The remaining notes are on the crystal's structure and ground state.", "r²SCAN can give a metal moments that are too large, or that the real one lacks, and can choose the wrong order."], "caution": "Some of these results are doubtful; see the notes after them.", "structure": {"cell": {"a": 11.737, "b": 4.807, "c": 11.521, "beta": 117.92}, "sites": [["La", "4i", 0.0138, 0, 0.3322], ["La", "4i", 0.1859, 0, 0.1014], ["Ag", "4i", 0.2774, 0, 0.6497], ["Sn", "4i", 0.3583, 0, 0.4319], ["Sn", "4i", 0.4808, 0, 0.1189]], "relaxed_in": "r²SCAN", "starting_structure": "a calculated one from the Alexandria database"}, "values": {"sites": {"La1": {"Vzz_1e21_V_per_m2": 5.82, "asymmetry": 0.34, "Vzz_axis": "at 84° to its shortest bond (to Sn)", "isotope": "139La", "quadrupole_coupling_size_MHz": 29.0, "highest_NQR_line_MHz": 6.14}, "La2": {"Vzz_1e21_V_per_m2": 4.07, "asymmetry": 0.77, "Vzz_axis": "along b", "isotope": "139La", "quadrupole_coupling_size_MHz": 20.3, "highest_NQR_line_MHz": 4.07}, "Ag": {"Vzz_1e21_V_per_m2": 3.68, "asymmetry": 0.65}, "Sn1": {"Vzz_1e21_V_per_m2": 16.4, "asymmetry": 0.15}, "Sn2": {"Vzz_1e21_V_per_m2": 15.7, "asymmetry": 0.67}}}, "ground_state": {"method": "r²SCAN", "program": "dft", "energy_above_hull_meV_per_atom": 34, "magnetic_order": "antiferromagnetic", "kind_of_order_is_decided_in_this_method": false}, "notes_on_the_results": {"notes": ["At Ag, Sn1 and Sn2, a coarser mesh of k-points may change the gradient by up to a quarter, or by 0.04 × 10²¹ V/m² where it is small.", "The remaining notes are on the crystal's structure and ground state.", "The magnetic order is undecided, since the lowest states are too close to rank with confidence."]}, "run_times": {"this_property": ["r²SCAN single point with electric field gradients, 2 runs (20 atoms, spin-polarised): 57 s (200 k-points) and 3.1 min (400 k-points) on 16 vCPUs (AMD EPYC)."]}}